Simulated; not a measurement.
{"formula": "MnRu3", "space_group": "Pmmn", "property": "plasma frequency and Fermi velocity", "method": {"name": "r²SCAN", "program": "The DFT code and BoltzTraP2 26.3.1", "known_error": "In our tests on 28 metals, its plasma frequencies missed the measured ones by 13% in the median and were mostly too high, most of all in the magnets Fe and FeSn, at 1.7 and 2.6 times the measured."}, "notes": ["BoltzTraP2 interpolated the bands from 2912 irreducible k-points. The sums over the Fermi surface are at 300 K, without spin–orbit coupling. The plasma frequency is Drude's, unscreened. All electrons are taken to have one mean free path λ, which isn't calculated. Correlations that make electrons heavier are left out.", "These are the figures of the magnetic order that is given, and can change much with that order.", "The remaining notes are on the crystal's structure and ground state.", "r²SCAN can give a metal moments that are too large, or that the real one lacks, and can choose the wrong order."], "caution": "The crystal's structure or ground state is in some doubt; see the notes after the results.", "structure": {"origin_choice": 2, "cell": {"a": 4.287, "b": 5.358, "c": 4.67}, "sites": [["Mn", "2a", 0.25, 0.25, 0.1654], ["Ru", "2b", 0.25, 0.75, 0.1627], ["Ru", "4e", 0.25, 0.5009, 0.663]], "relaxed_in": "r²SCAN", "starting_structure": "a calculated one from the Alexandria database"}, "values": {"plasma_frequency_eV": 3.43, "rms_fermi_velocity_1e5_m_per_s": 2.8, "resistivity_times_mean_free_path_1e-16_ohm_m2": 12.8, "lowest_plasma_frequency_eV": 2.37, "highest_plasma_frequency_eV": 4.32, "resistivity_times_mean_free_path_along_best_axis_1e-16_ohm_m2": 7.95, "resistivity_times_mean_free_path_along_worst_axis_1e-16_ohm_m2": 25.1}, "ground_state": {"method": "r²SCAN", "program": "dft", "energy_above_hull_meV_per_atom": 49, "magnetic_order": "antiferromagnetic"}, "notes_on_the_results": {"notes": ["The plasma frequency is 4.32 eV along b, 3.32 along a and 2.37 along c, with a root mean square of 3.43. On their own k-mesh, these sums have 0.77 states per eV and atom at the Fermi level.", "The resistivity times λ is 7.95 × 10⁻¹⁶ Ω m² along b, 14.4 along a and 25.1 along c, with a harmonic mean of 12.8.", "The remaining notes are on the crystal's structure and ground state.", "Another structure of this formula, one from the Materials Project in space group P6_3/mmc, lies 14 meV per atom below the crystal.", "The ground state leaves out spin–orbit coupling, which is strong on Ru, and can change or remove the moments, and with them the order and any gap."]}, "run_times": {"this_property": ["r²SCAN single point with band energies, 21 runs (16 atoms, 432 k-points, spin-polarised): from 21 s (bands at 72 k-points) to 71 s (bands at 320 k-points) on 16 vCPUs (AMD EPYC), summing to 16 min.", "BoltzTraP2, band interpolation and Boltzmann transport, 5 runs (16 atoms, 26 bands): from 6 s (72 irreducible k-points) to 70 s (2,912 irreducible k-points) on 4 vCPUs (Intel Xeon), summing to 1.9 min.", "Together these used 4.5 vCPU-hours."]}}